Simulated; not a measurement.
{"formula": "La3MnCo8", "space_group": "R3m", "property": "magnetic moments under pressure", "method": {"name": "r²SCAN, from cells of slightly less and more volume with the shape and atoms relaxed, at 0 K", "program": "dft", "known_error": "In our tests of r²SCAN on three strongly magnetic metals, the net moment's fall with pressure was within 12% of the measured one in two of them, but three times too small in YFe₂, and in 29 crystals whose d ln m/d ln V was 1 or more, another meta-GGA found no magnetic order in half, and typically differed by a factor of two in the rest."}, "notes": ["The remaining notes are on the crystal's structure and ground state.", "r²SCAN puts the magnetic metals Cr, Fe and Co too low in energy beside many of their compounds, so one that has been made can seem unstable, most of all where that element is among its competing phases.", "r²SCAN can give a metal moments that are too large, or that the real one lacks, and can choose the wrong order."], "caution": "Some of these results are doubtful; see the notes after them.", "values": {"log_moment_slope_with_log_volume": 0.85, "hydrostatic_bulk_modulus_GPa": 89.0}, "structure": {"cell": {"a": 4.957, "c": 26.856}, "sites": [["La", "3a", 0, 0, 0], ["La", "3a", 0, 0, 0.1245], ["La", "3a", 0, 0, 0.5076], ["Mn", "3a", 0, 0, 0.6218], ["Co", "3a", 0, 0, 0.3105], ["Co", "3a", 0, 0, 0.8146], ["Co", "9b", 0.1647, 0.8353, 0.9022], ["Co", "9b", 0.1661, 0.8339, 0.3944]], "relaxed_in": "r²SCAN", "starting_structure": "a guess, made by putting other elements into a known structure and scaling its cell"}, "ground_state": {"method": "r²SCAN", "program": "dft", "energy_above_hull_meV_per_atom": 147, "magnetic_order": "antiferromagnetic"}, "notes_on_the_results": {"notes": ["With 2% less and more volume (steps of 0.02 in ln V), and the shape and atoms relaxed, in the same magnetic order, the pressure changes by +1.87 and −1.69 GPa, which is a bulk modulus of 89.0 GPa. Each 1% of volume changes a by 0.24% and c by 0.53%.", "The integral of the spin density's size, which is 1.65 μB per atom, changes by −1.76% when squeezed and by +1.66% when stretched, so d ln m/d ln V is 0.85.", "Its elastic constants didn't settle whether the structure is mechanically stable, and these results are for it with its symmetry kept."]}, "run_times": {"this_property": ["r²SCAN relaxation in a fixed cell, 5 runs (24 atoms, 256 k-points, spin-polarised): from 3.5 min (2 steps) to 4.8 min (4 steps) on 16 vCPUs (Intel Xeon), summing to 21 min."]}}